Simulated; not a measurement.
{"formula": "Ti2Pt2Cu2InAl", "space_group": "P-4m2", "property": "electric field gradients and quadrupole couplings", "method": {"name": "r²SCAN", "program": "dft", "known_error": "These runs use's own PAW data, which differ from the ground state's."}, "notes": ["The gradients are for atoms at rest. Vzz is the tensor's principal value of largest size. A coupling is the size of eQVzz/h, for the isotope's tabulated quadrupole moment Q (Stone, IAEA, INDC(NDS)-0833, 2021). A site's number counts its element's sites in the structure's order.", "Spin–orbit coupling is left out, which can move the gradients at and beside Pt and In. In our tests it moved some heavy elements' by next to nothing, and Bi's in Bi₂Se₃ by over half.", "We haven't compared a gradient at Pt with measurement, so the known error doesn't cover it."], "caution": "Some of these results are doubtful; see the notes after them.", "structure": {"cell": {"a": 4.341, "c": 6.388}, "sites": [["Ti", "1a", 0, 0, 0], ["Ti", "1c", 0.5, 0.5, 0.5], ["Pt", "2g", 0, 0.5, 0.271], ["Cu", "2g", 0, 0.5, 0.7305], ["In", "1b", 0.5, 0.5, 0], ["Al", "1d", 0, 0, 0.5]], "relaxed_in": "r²SCAN", "starting_structure": "a calculated one from the Open Quantum Materials Database"}, "values": {"sites": {"Ti1": {"Vzz_1e21_V_per_m2": -0.85, "asymmetry": 0.0, "isotope": "49Ti", "quadrupole_coupling_size_MHz": 5.08, "highest_NQR_line_MHz": 1.09}, "Ti2": {"Vzz_1e21_V_per_m2": 1.92, "asymmetry": 0.0, "isotope": "49Ti", "quadrupole_coupling_size_MHz": 11.5, "highest_NQR_line_MHz": 2.46}, "Pt": {"Vzz_1e21_V_per_m2": 7.82, "asymmetry": 0.38, "Vzz_axis": "at right angles to c"}, "Cu": {"Vzz_1e21_V_per_m2": -0.98, "asymmetry": 0.36, "isotope": "63Cu", "quadrupole_coupling_size_MHz": 5.2, "highest_NQR_line_MHz": 2.66}, "In": {"Vzz_1e21_V_per_m2": 2.1, "asymmetry": 0.0, "isotope": "115In", "quadrupole_coupling_size_MHz": 39.2, "highest_NQR_line_MHz": 6.54}, "Al": {"Vzz_1e21_V_per_m2": 0.47, "asymmetry": 0.0, "isotope": "27Al", "quadrupole_coupling_size_MHz": 1.68, "highest_NQR_line_MHz": 0.504}}}, "ground_state": {"method": "r²SCAN", "program": "dft", "energy_above_hull_meV_per_atom": 6, "magnetic_order": "none"}, "notes_on_the_results": {"notes": ["By Löwdin's projections in the DFT code, Pt's d orbitals hold 8.98 electrons, and dxy + dx²−y² − (dxz + dyz)/2 − dz² is +0.01, with z along the axis of Vzz. These counts move charge from anions to cations, so they compare only between sites with like neighbours, and to about 0.03 electron. A positive imbalance makes Vzz more positive, but uneven p orbitals, which aren't counted, often outweigh it.", "The gradient at Pt is what is left of large parts that cancel.", "At Ti1, Ti2, Cu, In and Al, a coarser mesh of k-points may change the gradient by up to a quarter, or by 0.04 × 10²¹ V/m² where it is small."]}, "run_times": {"this_property": ["r²SCAN single point with electric field gradients (8 atoms, 3,388 k-points): 92 s on 4 vCPUs (Intel Xeon).", "r²SCAN single point with electric field gradients on a coarser k-mesh as a check (8 atoms, 1,536 k-points): 80 s on 4 vCPUs (Intel Xeon).", "r²SCAN single point (8 atoms, 720 k-points): 33 s on 4 vCPUs (AMD EPYC).", "Together these used 14 vCPU-minutes."]}}